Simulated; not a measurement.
{"formula": "CaB12H12", "space_group": "C2/c", "property": "dielectric response", "method": {"name": "r²SCAN perturbation theory, at 0 K", "program": "dft", "known_error": "In our tests against measurements, in r²SCAN, electronic permittivities of main-group and closed-shell compounds were typically 4% too high (65 crystals), and static ones under 20 were 4% off (85, mostly measured at room temperature)."}, "notes": ["Harmonic stretches of bonds to H lie several per cent above the real ones.", "The indices and the reflectance, at normal incidence, hold well below the gap and above the vibrations, and the polarisability is by Clausius and Mossotti's relation. A single permittivity is a mean over directions, and the single index and the reflectance follow from the mean electronic permittivity. The principal indices are listed lowest first, and the birefringence is their spread.", "Tensors have x along a and y in the plane of a and b, and a Born tensor is that of the atom at its site's listed position, with a row for each direction of the field. An element's sites are numbered in the structure's order.", "The listed frequencies are harmonic, at Γ and transverse, with each degenerate set given once. Stability away from Γ wasn't calculated.", "The remaining notes are on the crystal's structure and ground state.", "The gap in r²SCAN is typically 20 to 30% too narrow, by our tests."], "caution": "Some of these results are doubtful; see the notes after them.", "structure": {"cell": {"a": 6.923, "b": 12.484, "c": 10.692, "beta": 90.61}, "sites": [["Ca", "4e", 0, 0.1703, 0.25], ["B", "8f", 0.0371, 0.163, 0.9066], ["B", "8f", 0.083, 0.0486, 0.8133], ["B", "8f", 0.0837, 0.2783, 0.8137], ["B", "8f", 0.1558, 0.2337, 0.6639], ["B", "8f", 0.1586, 0.0917, 0.6622], ["B", "8f", 0.2306, 0.163, 0.7995], ["H", "8f", 0.0679, 0.1628, 0.0167], ["H", "8f", 0.1055, 0.3378, 0.1625], ["H", "8f", 0.1448, 0.3599, 0.8573], ["H", "8f", 0.1481, 0.0309, 0.3612], ["H", "8f", 0.2297, 0.4575, 0.3987], ["H", "8f", 0.2347, 0.2155, 0.3988]], "relaxed_in": "r²SCAN", "starting_structure": "a calculated one from the Materials Project"}, "values": {"static_permittivity": 5.62, "electronic_permittivity": 3.08, "ionic_permittivity": 2.54, "refractive_index": 1.75, "principal_refractive_indices": [1.738, 1.76, 1.767], "birefringence": 0.029, "reflectance_below_the_gap": 0.075, "electronic_polarisability_Å3_per_formula_unit": 22.6, "static_permittivity_tensor": [[6.4, 0, -1.92], [0, 4.49, 0], [-1.92, 0, 5.96]], "electronic_permittivity_tensor": [[3.12, 0, 0], [0, 3.1, 0], [0, 0, 3.02]], "born_charges_e": [{"site": "Ca", "mean": 2.59, "tensor": [[2.84, 0, 0.02], [0, 2.83, 0], [-0.09, 0, 2.11]]}, {"site": "B1", "mean": 0.21, "tensor": [[-0.06, -0.01, 0.05], [-0.01, -0.04, 0.02], [0.18, -0.01, 0.74]]}, {"site": "B2", "mean": 0.05, "tensor": [[-0.04, -0.06, 0.02], [-0.21, 0.23, -0.29], [0.04, -0.13, -0.05]]}, {"site": "B3", "mean": -0.01, "tensor": [[-0.09, 0.18, 0.14], [0.04, 0.11, 0.12], [0.05, 0.11, -0.04]]}, {"site": "B4", "mean": 0.03, "tensor": [[0.09, 0.15, -0.28], [0.1, 0.04, -0.17], [-0.15, -0.12, -0.03]]}, {"site": "B5", "mean": 0.02, "tensor": [[0.04, -0.07, -0.1], [-0.12, -0.01, 0.11], [-0.12, 0.11, 0.03]]}, {"site": "B6", "mean": 0.01, "tensor": [[0.27, -0.08, 0.22], [0.1, -0.15, 0.07], [0.08, 0.02, -0.08]]}, {"site": "H1", "mean": -0.4, "tensor": [[-0.12, 0.01, -0.03], [0.01, -0.11, -0.02], [-0.03, 0, -0.98]]}, {"site": "H2", "mean": -0.26, "tensor": [[-0.52, -0.11, -0.12], [-0.17, -0.15, -0.02], [-0.09, 0, -0.11]]}, {"site": "H3", "mean": -0.22, "tensor": [[-0.23, -0.19, -0.07], [-0.11, -0.29, -0.09], [-0.04, -0.1, -0.12]]}, {"site": "H4", "mean": -0.28, "tensor": [[-0.12, -0.05, -0.04], [-0.12, -0.61, -0.13], [-0.04, -0.09, -0.11]]}, {"site": "H5", "mean": -0.19, "tensor": [[-0.21, 0.09, 0.1], [0.12, -0.18, -0.1], [0.11, -0.08, -0.18]]}, {"site": "H6", "mean": -0.27, "tensor": [[-0.42, -0.23, 0.11], [-0.21, -0.25, 0.09], [0.05, 0.06, -0.12]]}], "infrared_active_frequencies_cm-1": [71, 101, 165, 167, 194, 195, 542, 551, 551, 562, 562, 587, 589, 600, 602, 607, 681, 687, 696, 697, 716, 724, 741, 748, 751, 760, 765, 771, 774, 777, 777, 782, 804, 815, 824, 842, 866, 868, 880, 897, 912, 926, 929, 929, 939, 944, 944, 951, 958, 962, 973, 989, 995, 1034, 1038, 1062, 1074, 1084, 1103, 1135, 2526, 2533, 2537, 2548, 2555, 2565, 2577, 2587, 2592, 2610, 2645, 2649], "permittivity_that_each_adds": [0.8, 0.82, 0.03, 0.0, 0.43, 0.37, 0.0, 0.0, 0.0, 0.0, 0.0, 0.0, 0.0, 0.0, 0.0, 0.0, 0.0, 0.0, 0.0, 0.0, 0.0, 0.0, 0.0, 0.0, 0.0, 0.0, 0.0, 0.0, 0.0, 0.0, 0.0, 0.0, 0.0, 0.0, 0.0, 0.0, 0.0, 0.0, 0.0, 0.0, 0.0, 0.0, 0.0, 0.0, 0.0, 0.0, 0.0, 0.0, 0.0, 0.0, 0.0, 0.0, 0.0, 0.0, 0.0, 0.0, 0.0, 0.0, 0.01, 0.0, 0.0, 0.01, 0.01, 0.0, 0.01, 0.0, 0.02, 0.01, 0.0, 0.0, 0.0, 0.0], "other_optical_frequencies_cm-1": [50, 56, 79, 88, 120, 181, 186, 193, 200, 544, 547, 550, 557, 563, 588, 589, 595, 600, 605, 677, 683, 692, 696, 718, 725, 748, 757, 757, 764, 765, 771, 775, 777, 778, 783, 806, 817, 827, 844, 867, 867, 880, 897, 908, 920, 928, 932, 944, 944, 945, 948, 958, 962, 972, 992, 994, 1036, 1038, 1067, 1089, 1090, 1105, 1143, 2526, 2532, 2535, 2547, 2555, 2559, 2574, 2578, 2592, 2604, 2646, 2647], "highest_polar_longitudinal_frequency_cm-1": 2650}, "ground_state": {"method": "r²SCAN", "program": "dft", "energy_above_hull_meV_per_atom": 0, "magnetic_order": "none"}, "notes_on_the_results": {"notes": ["Of the 2.54 that the ions add to the mean permittivity, 0.82 comes from the vibration at 101 cm⁻¹ (kinetic energy 54% Ca and 38% B), 0.80 from that at 71 cm⁻¹ (62% B, 22% Ca and 16% H) and 0.43 from that at 194 cm⁻¹ (76% Ca and 21% B). The polar vibrations' mean frequency, weighted by what each adds and taken over inverse squares, is 98 cm⁻¹.", "The lowest optical vibration's kinetic energy is 64% B, 19% Ca and 17% H, and the highest one's 91% H.", "The lowest vibration at Γ, at 50 cm⁻¹, is too near zero to tell whether the crystal would distort.", "The structure's symmetry forbids piezoelectricity."]}, "run_times": {"this_property": ["r²SCAN DFPT Γ-point phonons, permittivity and Born charges with their ground state (50 atoms, 24 k-points, further k-points of its own for the field's response): 82 s on 16 vCPUs (AMD EPYC)."]}}